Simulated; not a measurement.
{"formula": "URhAl", "space_group": "P-62m", "property": "altermagnetism and spin splitting", "method": {"name": "r²SCAN", "program": "dft", "known_error": "Its classing of a given order agreed with a second analysis for all 137 antiferromagnets in our tests, so it is as sure as the calculated order and structure."}, "notes": ["The values leave out spin–orbit coupling.", "The remaining notes are on the crystal's structure and ground state.", "A partly filled 5f shell has several states in r²SCAN, and a calculation can end in one that is up to 0.1 eV per atom above the lowest, with another gap and another ranking of the magnetic orders. In our tests, r²SCAN's volumes for metals with moments on uranium ran from 4% too small to 7% too large.", "The moments on uranium are the spins alone, without the orbital moment, which opposes the spin and is usually as large or larger. The real moments on uranium, and their order, may be quite different, and in many such metals they vanish.", "DFT can miss strong correlation in the 5f bands of uranium, so the real states at the Fermi level may be quite different.", "r²SCAN can give a metal moments that are too large, or that the real one lacks, and can choose the wrong order."], "caution": "The crystal's structure or ground state is in some doubt; see the notes after the results.", "structure": {"cell": {"a": 6.919, "c": 4.102}, "sites": [["U", "3f", 0.4237, 0, 0], ["Rh", "1a", 0, 0, 0], ["Rh", "2d", "1/3", "2/3", 0.5], ["Al", "3g", 0.7676, 0, 0.5]], "relaxed_in": "r²SCAN", "starting_structure": "a measured one from the Crystallography Open Database"}, "values": {"is_altermagnet": false, "largest_spin_moment_within_a_sphere_μB": 2.04}, "measured": ["Measured: ordered moment 0.94 μB (ZrNiAl type, for U, polarized neutron diffraction)."], "ground_state": {"method": "r²SCAN", "program": "dft", "energy_above_hull_meV_per_atom": 85, "magnetic_order": "antiferromagnetic"}, "notes_on_the_results": {"notes": ["In the calculated order, spins are opposed in 2/3 of the U–U pairs at 3.58 Å and in all at 4.10 Å. The real crystal's pattern can be another.", "It isn't an altermagnet, since a translation takes one spin's atoms to the other's, which makes the two spins' bands the same at every k-point. None of the orders that were searched is one.", "The remaining notes are on the crystal's structure and ground state.", "In its magnetic order, a distortion strains the crystal by up to 0.3% and shifts atoms by up to 0.02 Å, which is averaged out in the structure that is given."]}}